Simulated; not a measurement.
{"fragment": "Ru(cyclo[C(CHCH3)CHCHCHCHCH])", "formula": "RuC8H9", "face": "Ru(0001)", "about": "Part of a network of reactions for the thermal atomic layer deposition of Ru on itself. The slab was cut from the crystal at rev-vdW-DF2's lattice (a = 2.711, c = 4.276 Å), and is 6.4 Å thick, with its lowest 50% of atoms held. In rev-vdW-DF2's tests of this slab with Cl, CO and an adatom, a finer k-mesh than the energies' moved an energy of adsorption by up to 0.01 eV (0.5%), a wider cell (where the site was the same) by 0.01 eV (0.6%), and more held layers by 0.07 eV (3.3%), where the percentages are of those energies' mean size.", "method": "Plane-wave PAW DFT. rev-vdW-DF2 made the structures and vibrations, from starts that learned potentials proposed, and r²SCAN+rVV10, optB88-vdW and RPBE are single points on those structures. optB88-vdW is close kin to rev-vdW-DF2, so their agreement shows little, and RPBE has no dispersion, so it binds large fragments too weakly. A star marks what is adsorbed. Each fragment is alone in its cell on a clean face, where a film that grows is crowded and rough. Energies are electronic, with no zero-point energy unless they say so. The slab is Ru64, with its lowest 32 atoms held, in a cell of 1.02 nm² by 25 Å, with a dipole correction. Its k-mesh is 2×2 shifted for structures and 3×3 shifted for energies, which are extrapolated from a Gaussian smearing of 0.2 eV. Each energy had a search for lower electronic states. rev-vdW-DF2's also tested for a magnet, and the other methods have spin only where it found one. Free molecules and solids were relaxed in rev-vdW-DF2 too, in cells and meshes of their own, and each method has one cutoff for them and the slab. Atoms count as bonded within 1.22 times the sum of their covalent radii plus 0.1 Å, and hollows of different stacking aren't told apart. Wavenumbers are with the slab held still, so by the reduced mass the stretch of a bond to one of its atoms is too low, by up to about half where that atom is much the lighter.", "search": "The learned potential PET-MAD relaxed 112 starts, which were made by docking it at random sites. It then tried 96 changes to the lowest. Another learned potential relaxed 144 more starts. DFT relaxed 5 of the proposed structures.", "known_errors": ["Against 9 binding energies of H, O and small molecules on Ru, Rh and Ir, derived from measurements, the mean absolute error was 0.33 eV (29% of the mean size) in rev-vdW-DF2, 0.49 (43%) in r²SCAN+rVV10, 0.33 (29%) in optB88-vdW and 0.29 (25%) in RPBE. In rev-vdW-DF2, all of them were too strong. RPBE's error is mostly that of NH₃ and two alkanes, which it binds too weakly or not at all. In rev-vdW-DF2, 7 differences between them of over 0.2 eV (0.61 on average) were 25% off, and 100% had the right sign. So rev-vdW-DF2 missed our pass mark (0.2 eV and 25%, with differences under 50% off and 85% right in sign). Trends between faces are barely tested. No measured case had a halogen, a precursor or a large ligand, or was on Mo or a compound.", "In all 26 whole reactions that were checked against tabulated enthalpies (of metal halides, carbonyls and RuO₄), all four methods put the way from the gaseous precursor to the film too far uphill, by a mean 1.6 to 1.9 eV a molecule (47% to 57% of the mean size). Their spread doesn't show this error, and how it's shared among the steps is unknown.", "A random 75 early fragments were searched again, about three times as hard and from another seed. In rev-vdW-DF2 that found a state over 0.1 eV lower (3% of a mean formation energy) in 6 of them, by at most 0.8 eV. The larger ones among them had had about 50 to 65 starts on PET-MAD, where later ones have 112."], "first_starts_that_became_something_else_on_PET-MAD": {"Ru([CH3][CH]1[C]2[CH][CH][CH]1[CH][CH]2)*": 1, "Ru(CH3CHCCHCHCHCHCH)*": 1, "Ru(CH3CHCCHCHCHCCH)* + H*": 1}, "formation_energy_eV": {"reaction": "Ru(solid) + 8 CH4(g) → Ru(cyclo[C(CHCH3)CHCHCHCHCH])* + 11.5 H2(g)", "rev-vdW-DF2": 6.68, "r²SCAN+rVV10": 7.37, "optB88-vdW": 6.77, "RPBE": 9.78, "range": "3.10 eV, 41% of their mean size (0.69 eV without RPBE)", "signs": "agree"}, "in_rev-vdW-DF2": {"bonded": "Ru to 3 Ru; C to 1 Ru (×5)", "bonds_to_the_slab_Å": {"Ru1–Ru(s)": [2.37, 2.37, 2.54], "C9–Ru(s)": [2.18], "C11–Ru(s)": [2.47], "C13–Ru(s)": [2.16], "C15–Ru(s)": [2.41], "C17–Ru(s)": [2.18]}, "own_bonds_Å": {"Ru1–C6": 2.1, "C2–C6": 1.52, "C6–C8": 1.48, "C8–C9": 1.45, "C9–C11": 1.44, "C11–C13": 1.44, "C13–C15": 1.45, "C8–C17": 1.46, "C15–C17": 1.44}, "bader_charge_e": -0.44, "bader_charges_e": {"Ru1": 0.09, "C2": -0.01, "C6": -0.15, "C8": -0.06, "C9": -0.12, "C11": -0.11, "C13": -0.1, "C15": -0.11, "C17": -0.11}, "work_function_eV": {"clean": 5.3, "with_it": 3.87}, "d_band_centre_of_the_bonded_atoms_when_clean_eV": -1.46, "largest_move_of_a_slab_atom_Å": 0.15, "wavenumbers_cm-1": "60 67 92 117 130 137 194 210 255 269 285 290 414 431 466 491 539 554 627 705 750 771 779 826 848 863 897 936 959 966 1001 1040 1103 1113 1138 1236 1288 1328 1330 1356 1370 1386 1403 1417 1426 2801 2842 2919 2972 2993 3006 3038 3058 3078", "poses_and_their_eV_above_it_on_the_structures_mesh": [["Ru to 3 Ru; C to 1 Ru (×5)", 0.0], ["Ru to 3 Ru; C to 1 Ru (×5)", 0.16]], "structure_Å": "Ru1 0.00 0.00 1.80; C2 -1.34 1.37 3.62; H3 -1.38 0.26 3.73; H4 -2.29 1.65 3.13; H5 -1.33 1.76 4.65; C6 -0.12 1.83 2.83; H7 0.83 1.64 3.39; C8 -0.09 3.20 2.29; C9 -1.30 4.01 2.21; H10 -2.23 3.60 2.59; C11 -1.21 5.45 2.11; H12 -2.11 6.02 2.37; C13 0.06 6.14 2.14; H14 0.10 7.13 2.62; C15 1.25 5.32 2.13; H16 2.20 5.80 2.41; C17 1.19 3.89 2.21; H18 2.07 3.36 2.59; Ru(s) -1.48 -0.63 0.06; Ru(s) 1.48 -0.62 0.06; Ru(s) 0.00 1.86 0.07; Ru(s) -1.39 4.10 0.04; Ru(s) 0.00 6.49 0.01; Ru(s) 1.39 4.11 0.05"}, "notes_on_the_results": {"doubts": ["It has a ring that lies on the slab, and holds its Ru by only one carbon, so it's well on the way to splitting."]}, "run_times": ["a search for a fragment's poses with the learned potential PET-MAD (82 atoms): 687 s on 16 vCPUs (AMD EPYC).", "relaxations with a learned potential, and not DFT (82 atoms): 36 s on one shared H100.", "rev-vdW-DF2 relaxation of a slab, 6 runs (64 to 82 atoms): 29 to 241 s each on 16 vCPUs (AMD EPYC).", "rev-vdW-DF2 single point on a slab, with a search for lower electronic states, 3 runs (64 to 82 atoms): 18 to 319 s each on 16 vCPUs (AMD EPYC).", "r²SCAN+rVV10 single point on a slab, with a search for lower electronic states, 2 runs (64 to 82 atoms): 115 to 129 s each on 16 vCPUs (AMD EPYC).", "optB88-vdW single point on a slab, with a search for lower electronic states, 2 runs (64 to 82 atoms): 35 to 52 s each on 16 vCPUs (AMD EPYC).", "RPBE single point on a slab, with a search for lower electronic states, 2 runs (64 to 82 atoms): 31 to 40 s each on 16 vCPUs (AMD EPYC).", "rev-vdW-DF2 force constants of an adsorbate by finite differences in the DFT code, 3 runs (82 atoms): 443 to 554 s each on 16 vCPUs (AMD EPYC)."]}